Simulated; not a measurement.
{"series": "Ions by the loss of SMe from MMe2(SMe), in the gas", "what_changes": "the central atom, M", "about": "These values are gathered from the members' own records, and the series may have further members that aren't given here. A pair of members is compared in the methods that have both. The methods disagree on it if two put it in opposite orders, each by more than any stated margin, and it's otherwise too close to tell if one is within that margin. Signs are counted likewise. A percentage is null where the mean size is within the margin. Agreement between methods doesn't show that they're right.", "quantities": [{"quantity": "the threshold at 0 K of dissociative attachment, with the electron on what is lost, in eV", "methods_and_checks": ["A threshold is the least energy that an electron has to bring for the parts at rest, with no barrier or resonance calculated, and a negative one means that the step gives out energy. Single points in PySCF, in a triple-zeta basis with diffuse functions (quadruple zeta for CCSD(T)), on ωB97X-D3(BJ) structures, with a shared spin–orbit shift and, unless the value is vertical, zero-point energy. A member may never have been made. Each ion has the lowest form that any start reached. Other isomers weren't searched for, and may lie lower. Thresholds of attachment aren't checked against measurements."], "members": [{"member": "e⁻ + BMe2(SMe) → BMe2 + SMe⁻", "ωB97M-V": 2.8, "PBE0-D3(BJ)": 2.77, "r²SCAN-D4": 2.65, "B2GP-PLYP-D3(BJ)": 2.76, "CCSD(T)": 2.77}, {"member": "e⁻ + AlMe2(SMe) → AlMe2 + SMe⁻", "ωB97M-V": 2.21, "PBE0-D3(BJ)": 2.11, "r²SCAN-D4": 2.08, "B2GP-PLYP-D3(BJ)": 2.18, "CCSD(T)": 2.17}, {"member": "e⁻ + GaMe2(SMe) → GaMe2 + SMe⁻", "ωB97M-V": 1.76, "PBE0-D3(BJ)": 1.82, "r²SCAN-D4": 1.78, "B2GP-PLYP-D3(BJ)": 1.86, "CCSD(T)": 1.85}, {"member": "e⁻ + InMe2(SMe) → InMe2 + SMe⁻", "ωB97M-V": 1.34, "PBE0-D3(BJ)": 1.37, "r²SCAN-D4": 1.3, "B2GP-PLYP-D3(BJ)": 1.4, "CCSD(T)": 1.37}, {"member": "e⁻ + SiMe2(SMe) → SiMe2 + SMe⁻", "ωB97M-V": 0.76, "PBE0-D3(BJ)": 1.18, "r²SCAN-D4": 1.23, "B2GP-PLYP-D3(BJ)": 1.01, "CCSD(T)": 0.86}, {"member": "e⁻ + PMe2(SMe) → PMe2 + SMe⁻", "ωB97M-V": 1.08, "PBE0-D3(BJ)": 1.11, "r²SCAN-D4": 1.0, "B2GP-PLYP-D3(BJ)": 1.07, "CCSD(T)": 1.05}, {"member": "e⁻ + AsMe2(SMe) → AsMe2 + SMe⁻", "ωB97M-V": 0.79, "PBE0-D3(BJ)": 0.9, "r²SCAN-D4": 0.82, "B2GP-PLYP-D3(BJ)": 0.86, "CCSD(T)": 0.81}, {"member": "e⁻ + SbMe2(SMe) → SbMe2 + SMe⁻", "ωB97M-V": 0.72, "PBE0-D3(BJ)": 0.83, "r²SCAN-D4": 0.75, "B2GP-PLYP-D3(BJ)": 0.81, "CCSD(T)": 0.74}], "agreement": {"margin": 0.05, "all methods": {"on_each_member's_sign": {"agree": 8, "disagree": 0}, "on_each_pair's_order": {"agree": 24, "disagree": 1, "too_close_to_tell": 3}}, "PBE0-D3(BJ) against ωB97M-V": {"on_each_member's_sign": {"agree": 8, "disagree": 0}, "on_each_pair's_order": {"agree": 25, "disagree": 1, "too_close_to_tell": 2}, "mean_difference": 0.0788, "mean_absolute_difference_as_percent_of_the_mean_size": 7.8, "mean_absolute_difference_in_changes_between_members_as_percent_of_their_mean_size": 18.5}, "r²SCAN-D4 against ωB97M-V": {"on_each_member's_sign": {"agree": 8, "disagree": 0}, "on_each_pair's_order": {"agree": 25, "disagree": 1, "too_close_to_tell": 2}, "mean_difference": 0.0188, "mean_absolute_difference_as_percent_of_the_mean_size": 8.3, "mean_absolute_difference_in_changes_between_members_as_percent_of_their_mean_size": 22.1}, "B2GP-PLYP-D3(BJ) against ωB97M-V": {"on_each_member's_sign": {"agree": 8, "disagree": 0}, "on_each_pair's_order": {"agree": 25, "disagree": 0, "too_close_to_tell": 3}, "mean_difference": 0.0613, "mean_absolute_difference_as_percent_of_the_mean_size": 5.7, "mean_absolute_difference_in_changes_between_members_as_percent_of_their_mean_size": 12.0}, "CCSD(T) against ωB97M-V": {"on_each_member's_sign": {"agree": 8, "disagree": 0}, "on_each_pair's_order": {"agree": 26, "disagree": 0, "too_close_to_tell": 2}, "mean_difference": 0.02, "mean_absolute_difference_as_percent_of_the_mean_size": 3.1, "mean_absolute_difference_in_changes_between_members_as_percent_of_their_mean_size": 7.0}}}, {"quantity": "the threshold at 0 K of dissociative ionisation, in eV", "methods_and_checks": ["A threshold is the least energy that an electron has to bring for the parts at rest, with no barrier or resonance calculated, and a negative one means that the step gives out energy. Single points in PySCF, in a triple-zeta basis with diffuse functions (quadruple zeta for CCSD(T)), on ωB97X-D3(BJ) structures, with a shared spin–orbit shift and, unless the value is vertical, zero-point energy. A member may never have been made. Each ion has the lowest form that any start reached. Other isomers weren't searched for, and may lie lower. The check that follows covers only the members that are marked as within it. On 16 measured thresholds of dissociative ionisation (of halomethanes, three hydrides and three carbonyls), ωB97M-V is off by a mean of 0.25 eV (2.1%), which passes the limit of 3% that was set beforehand, as do its trends."], "members": [{"member": "e⁻ + BMe2(SMe) → BMe2⁺ + SMe + 2 e⁻", "ωB97M-V": 10.46, "PBE0-D3(BJ)": 10.53, "r²SCAN-D4": 10.46, "B2GP-PLYP-D3(BJ)": 10.48, "CCSD(T)": 10.65}, {"member": "e⁻ + AlMe2(SMe) → AlMe2⁺ + SMe + 2 e⁻", "ωB97M-V": 10.0, "PBE0-D3(BJ)": 10.0, "r²SCAN-D4": 10.04, "B2GP-PLYP-D3(BJ)": 10.0, "CCSD(T)": 10.15}, {"member": "e⁻ + GaMe2(SMe) → GaMe2⁺ + SMe + 2 e⁻", "ωB97M-V": 9.44, "PBE0-D3(BJ)": 9.42, "r²SCAN-D4": 9.49, "B2GP-PLYP-D3(BJ)": 9.46, "CCSD(T)": 9.61}, {"member": "e⁻ + InMe2(SMe) → InMe2⁺ + SMe + 2 e⁻", "ωB97M-V": 8.95, "PBE0-D3(BJ)": 8.87, "r²SCAN-D4": 8.89, "B2GP-PLYP-D3(BJ)": 8.91, "CCSD(T)": 9.02}, {"member": "e⁻ + SiMe2(SMe) → SiMe2⁺ + SMe + 2 e⁻", "ωB97M-V": 10.3, "PBE0-D3(BJ)": 10.43, "r²SCAN-D4": 10.41, "B2GP-PLYP-D3(BJ)": 10.37, "CCSD(T)": 10.51}, {"member": "e⁻ + PMe2(SMe) → PMe2⁺ + SMe + 2 e⁻", "ωB97M-V": 10.64, "PBE0-D3(BJ)": 10.78, "r²SCAN-D4": 10.75, "B2GP-PLYP-D3(BJ)": 10.71, "CCSD(T)": 10.8}, {"member": "e⁻ + AsMe2(SMe) → AsMe2⁺ + SMe + 2 e⁻", "ωB97M-V": 10.35, "PBE0-D3(BJ)": 10.45, "r²SCAN-D4": 10.47, "B2GP-PLYP-D3(BJ)": 10.42, "CCSD(T)": 10.47}, {"member": "e⁻ + SbMe2(SMe) → SbMe2⁺ + SMe + 2 e⁻", "ωB97M-V": 9.99, "PBE0-D3(BJ)": 10.04, "r²SCAN-D4": 10.06, "B2GP-PLYP-D3(BJ)": 10.01, "CCSD(T)": 10.03}], "agreement": {"margin": 0.05, "all methods": {"on_each_member's_sign": {"agree": 8, "disagree": 0}, "on_each_pair's_order": {"agree": 24, "disagree": 0, "too_close_to_tell": 4}}, "PBE0-D3(BJ) against ωB97M-V": {"on_each_member's_sign": {"agree": 8, "disagree": 0}, "on_each_pair's_order": {"agree": 26, "disagree": 0, "too_close_to_tell": 2}, "mean_difference": 0.0487, "mean_absolute_difference_as_percent_of_the_mean_size": 0.7, "mean_absolute_difference_in_changes_between_members_as_percent_of_their_mean_size": 14.3}, "r²SCAN-D4 against ωB97M-V": {"on_each_member's_sign": {"agree": 8, "disagree": 0}, "on_each_pair's_order": {"agree": 24, "disagree": 0, "too_close_to_tell": 4}, "mean_difference": 0.055, "mean_absolute_difference_as_percent_of_the_mean_size": 0.7, "mean_absolute_difference_in_changes_between_members_as_percent_of_their_mean_size": 11.1}, "B2GP-PLYP-D3(BJ) against ωB97M-V": {"on_each_member's_sign": {"agree": 8, "disagree": 0}, "on_each_pair's_order": {"agree": 26, "disagree": 0, "too_close_to_tell": 2}, "mean_difference": 0.0288, "mean_absolute_difference_as_percent_of_the_mean_size": 0.4, "mean_absolute_difference_in_changes_between_members_as_percent_of_their_mean_size": 6.9}, "CCSD(T) against ωB97M-V": {"on_each_member's_sign": {"agree": 8, "disagree": 0}, "on_each_pair's_order": {"agree": 26, "disagree": 0, "too_close_to_tell": 2}, "mean_difference": 0.139, "mean_absolute_difference_as_percent_of_the_mean_size": 1.4, "mean_absolute_difference_in_changes_between_members_as_percent_of_their_mean_size": 10.6}}}, {"quantity": "the threshold at 0 K of dissociative attachment, with the electron on what remains, in eV", "methods_and_checks": ["A threshold is the least energy that an electron has to bring for the parts at rest, with no barrier or resonance calculated, and a negative one means that the step gives out energy. Single points in PySCF, in a triple-zeta basis with diffuse functions (quadruple zeta for CCSD(T)), on ωB97X-D3(BJ) structures, with a shared spin–orbit shift and, unless the value is vertical, zero-point energy. A member may never have been made. Each ion has the lowest form that any start reached. Other isomers weren't searched for, and may lie lower. Thresholds of attachment aren't checked against measurements."], "members": [{"member": "e⁻ + BMe2(SMe) → BMe2⁻ + SMe", "ωB97M-V": 4.54, "PBE0-D3(BJ)": 4.57, "r²SCAN-D4": 4.5, "B2GP-PLYP-D3(BJ)": 4.53, "CCSD(T)": 4.42}, {"member": "e⁻ + AlMe2(SMe) → AlMe2⁻ + SMe", "ωB97M-V": 3.08, "PBE0-D3(BJ)": 3.03, "r²SCAN-D4": 3.06, "B2GP-PLYP-D3(BJ)": 3.1, "CCSD(T)": 2.99}, {"member": "e⁻ + GaMe2(SMe) → GaMe2⁻ + SMe", "ωB97M-V": 2.58, "PBE0-D3(BJ)": 2.63, "r²SCAN-D4": 2.6, "B2GP-PLYP-D3(BJ)": 2.66, "CCSD(T)": 2.6}, {"member": "e⁻ + InMe2(SMe) → InMe2⁻ + SMe", "ωB97M-V": 1.91, "PBE0-D3(BJ)": 1.9, "r²SCAN-D4": 1.83, "B2GP-PLYP-D3(BJ)": 1.89, "CCSD(T)": 1.85}, {"member": "e⁻ + SiMe2(SMe) → SiMe2⁻ + SMe", "ωB97M-V": 2.24, "PBE0-D3(BJ)": 2.32, "r²SCAN-D4": 2.27, "B2GP-PLYP-D3(BJ)": 2.32, "CCSD(T)": 2.22}, {"member": "e⁻ + PMe2(SMe) → PMe2⁻ + SMe", "ωB97M-V": 2.27, "PBE0-D3(BJ)": 2.33, "r²SCAN-D4": 2.25, "B2GP-PLYP-D3(BJ)": 2.28, "CCSD(T)": 2.22}, {"member": "e⁻ + AsMe2(SMe) → AsMe2⁻ + SMe", "ωB97M-V": 1.94, "PBE0-D3(BJ)": 2.02, "r²SCAN-D4": 1.95, "B2GP-PLYP-D3(BJ)": 1.99, "CCSD(T)": 1.91}, {"member": "e⁻ + SbMe2(SMe) → SbMe2⁻ + SMe", "ωB97M-V": 1.67, "PBE0-D3(BJ)": 1.74, "r²SCAN-D4": 1.69, "B2GP-PLYP-D3(BJ)": 1.73, "CCSD(T)": 1.64}], "agreement": {"margin": 0.05, "all methods": {"on_each_member's_sign": {"agree": 8, "disagree": 0}, "on_each_pair's_order": {"agree": 26, "disagree": 0, "too_close_to_tell": 2}}, "PBE0-D3(BJ) against ωB97M-V": {"on_each_member's_sign": {"agree": 8, "disagree": 0}, "on_each_pair's_order": {"agree": 26, "disagree": 0, "too_close_to_tell": 2}, "mean_difference": 0.0387, "mean_absolute_difference_as_percent_of_the_mean_size": 2.1, "mean_absolute_difference_in_changes_between_members_as_percent_of_their_mean_size": 5.3}, "r²SCAN-D4 against ωB97M-V": {"on_each_member's_sign": {"agree": 8, "disagree": 0}, "on_each_pair's_order": {"agree": 26, "disagree": 0, "too_close_to_tell": 2}, "mean_difference": -0.01, "mean_absolute_difference_as_percent_of_the_mean_size": 1.2, "mean_absolute_difference_in_changes_between_members_as_percent_of_their_mean_size": 4.4}, "B2GP-PLYP-D3(BJ) against ωB97M-V": {"on_each_member's_sign": {"agree": 8, "disagree": 0}, "on_each_pair's_order": {"agree": 26, "disagree": 0, "too_close_to_tell": 2}, "mean_difference": 0.0337, "mean_absolute_difference_as_percent_of_the_mean_size": 1.6, "mean_absolute_difference_in_changes_between_members_as_percent_of_their_mean_size": 4.8}, "CCSD(T) against ωB97M-V": {"on_each_member's_sign": {"agree": 8, "disagree": 0}, "on_each_pair's_order": {"agree": 26, "disagree": 0, "too_close_to_tell": 2}, "mean_difference": -0.0475, "mean_absolute_difference_as_percent_of_the_mean_size": 2.1, "mean_absolute_difference_in_changes_between_members_as_percent_of_their_mean_size": 5.2}}}]}